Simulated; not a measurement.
{"material": "NbPt3", "space_group": "Pmmn (59)", "method": "Plane-wave PAW DFT in our DFT code, on a perfect, fully ordered crystal, which may really be disordered, or stable only at another pressure or temperature. The main method, r²SCAN, relaxed it at 0 K within its space group, and searched its primitive cell for a lower electronic or magnetic state. Its Fermi surface is in r²SCAN, PBEsol, LAK (the meta-GGA of Lebeda, Aschebrock and Kümmel), HSE06 and r²SCAN with spin–orbit coupling, all from that structure and any moments, with no further search. Spin–orbit coupling is left out unless it's named. The interpolated bands were cut into sheets at a row of energies, for a thermal mean at 295 K, and Chambers's formula was summed over the electrons' semiclassical orbits on them, without magnetic breakdown. Except in any section on phonons, the scattering isn't calculated. Every state is assumed to have either the same mean free path λ or the same relaxation time, whose size then cancels from the weak-field Hall coefficient.", "definitions": "The Hall tensor R is that of E = (R B) × J, and is negative for electrons. Its mean is a third of its trace. The Hall density is 1/|eR|, from that mean, and counts the carriers only for a single round pocket. ρλ is the resistivity times an equal path, and its mean is that of the mean conductivity. The Hall mobility is the size of the mean R over the mean resistivity, so in an anisotropic metal it mixes directions. It's left out where the anisotropy is extreme, or puts it above the mobility for every choice of axes. The ballistic conductance is per area of the named plane. x lies along a, y in the plane of a and b, and z at right angles to both.", "tests": "Our tests, as shares of a Hall tensor's largest component (or of 0.5e-10 m³/C, if that is more), for assumed scattering: in the main method, finer meshes and sheets moved about 4,000 metals' tensors at 0 K by a median 0.3%, about one in 100 by over 10%, and the worst by 56%. Our own sum over the triangles stands in for the orbits where the usual sheets failed, where ρλ differs over tenfold between directions, or where the tensors at 0 and 295 K lie very far apart. In PBEsol, VASP with BoltzTraP2 repeated 131 cells of up to 8 atoms within a median 2.5% for equal paths and 5% for equal times, though a tenth were over about 20% off, and the worst 73%. The finer settings moved the mean transverse magnetoresistance at 100 T nm by a median 0.3% of itself and up to 20%, where it's over 0.001%. HSE06's k-mesh is twice as coarse as the others', and neither it nor the phonons' meshes were tested.", "lab_check": "Our Hall coefficients missed their lab check, which was fixed beforehand for equal paths. In 15 nonmagnetic compounds at room temperature, two of them silicides and none an aluminide, the main method's differed from the measured ones by a median 59%, with one sign wrong, and 5 of 14 elements' signs were wrong too. For equal times the compounds' differed by 57%, with no sign wrong. With the phonons' own scattering they differed by 39%, with no sign wrong, in the 14 that gave a value. Most of the measurements are of films or were read off figures, and three doubtful ones were left out. Other studies of three of our worst misses, which we looked for only afterwards, differ from those used by up to tenfold and lie nearer to ours, so these figures may overstate our errors up to twofold.", "series": ["The Nb–Pt system: Hall coefficients"], "doubts": ["Some of these results are doubtful; see the notes after them."], "with_the_phonons'_scattering": {"method": "The linearised Boltzmann equation was solved at 295 K, at each functional's own 0 K lattice and without spin–orbit coupling, with harmonic phonons and their couplings from density-functional perturbation theory. It leaves out thermal expansion, anharmonicity, defects and all other scattering. The mean free path is ρλ over the resistivity, averaged over three axes.", "by_method": {"r²SCAN": {"Hall_coefficient_1e-10_m3_C": {"field along a": 12.1, "field along b": 9.43, "field along c": 5.92, "mean": 9.14}, "resistivity_uohm_cm": {"along a": 29.6, "along b": 28.9, "along c": 67.2, "mean": 36.0}, "mean_free_path_nm": 4.1, "Hall_mobility_cm2_V_s": 25.0, "cell_lengths_A": [4.59, 5.569, 4.897]}}, "the_resistivity's_lab_check": "This method missed its lab check. At room temperature the main method differed from the measured phonon-limited resistivities of 10 compounds by a factor of 1.6 on average (7 too low). Studies of one compound can differ by 70%. It differed from 16 less certain values, most of which include defects' resistance, by a factor of 1.9 on average (15 too low)."}, "Hall_coefficient_at_295_K_for_assumed_scattering_1e-10_m3_C": {"r²SCAN": {"equal_mean_free_paths": {"field along a": 2.12, "field along b": 5.15, "field along c": 1.82, "mean": 3.03}, "equal_relaxation_times": {"field along a": 7.64, "field along b": 6.18, "field along c": 3.54, "mean": 5.79}}, "PBEsol": {"equal_mean_free_paths": {"field along a": 1.93, "field along b": 5.07, "field along c": 2.06, "mean": 3.02}, "equal_relaxation_times": {"field along a": 7.2, "field along b": 6.27, "field along c": 3.69, "mean": 5.72}}, "LAK": {"equal_mean_free_paths": {"field along a": 2.35, "field along b": 4.68, "field along c": 1.73, "mean": 2.92}, "equal_relaxation_times": {"field along a": 8.0, "field along b": 5.78, "field along c": 3.27, "mean": 5.68}}, "HSE06": {"equal_mean_free_paths": {"field along a": 3.37, "field along b": 5.74, "field along c": 2.04, "mean": 3.72}, "equal_relaxation_times": {"field along a": 8.54, "field along b": 6.19, "field along c": 3.42, "mean": 6.05}}, "r²SCAN with spin–orbit coupling": {"equal_mean_free_paths": {"field along a": 1.71, "field along b": 5.73, "field along c": 2.19, "mean": 3.21}, "equal_relaxation_times": {"field along a": 9.97, "field along b": 7.03, "field along c": 4.45, "mean": 7.15}}}, "its_mean_for_equal_paths": {"sign": "All 5 methods with a value have it positive, though they share that assumption.", "range_across_methods_1e-10_m3_C": 0.8, "as_percent_of_their_mean_size": 25.0}, "from_that_mean": {"r²SCAN": {"sign": "as of holes", "Hall_density_1e22_per_cm3": 2.06, "Hall_density_per_atom": 0.322, "Hall_mobility_for_each_nm_of_path_cm2_V_s": 2.03}, "PBEsol": {"sign": "as of holes", "Hall_density_1e22_per_cm3": 2.07, "Hall_density_per_atom": 0.324, "Hall_mobility_for_each_nm_of_path_cm2_V_s": 2.05}, "LAK": {"sign": "as of holes", "Hall_density_1e22_per_cm3": 2.14, "Hall_density_per_atom": 0.334, "Hall_mobility_for_each_nm_of_path_cm2_V_s": 1.92}, "HSE06": {"sign": "as of holes", "Hall_density_1e22_per_cm3": 1.68, "Hall_density_per_atom": 0.263, "Hall_mobility_for_each_nm_of_path_cm2_V_s": 2.32}, "r²SCAN with spin–orbit coupling": {"sign": "as of holes", "Hall_density_1e22_per_cm3": 1.95, "Hall_density_per_atom": 0.304, "Hall_mobility_for_each_nm_of_path_cm2_V_s": 1.9}}, "by_band_in_r²SCAN_for_equal_paths": {"about": "The bands near the Fermi level, upwards in energy, but for those with next to no part. Two that a screw axis sticks together on a face of the zone count as one.", "bands": [{"percent_of_the_conductivity": 4.8, "part_of_the_mean_Hall_coefficient_1e-10_m3_C": 0.912}, {"percent_of_the_conductivity": 93.7, "part_of_the_mean_Hall_coefficient_1e-10_m3_C": 2.72}, {"percent_of_the_conductivity": 1.5, "part_of_the_mean_Hall_coefficient_1e-10_m3_C": -0.603}]}, "magnetoresistance": {"about": "The rise of the resistivity in a field, in % and to no finer than 0.001, for equal paths. It depends only on the field times the path. A mean is over fields and currents along x, y and z. These values have no lab check.", "transverse_mean": {"r²SCAN": {"100 T nm": 1.3, "1000 T nm": 40.0}, "PBEsol": {"100 T nm": 1.3, "1000 T nm": 41.0}, "LAK": {"100 T nm": 1.3, "1000 T nm": 40.0}, "HSE06": {"100 T nm": 1.3, "1000 T nm": 41.0}, "r²SCAN with spin–orbit coupling": {"100 T nm": 1.5, "1000 T nm": 43.0}}, "longitudinal_mean": {"r²SCAN": {"100 T nm": 0.66, "1000 T nm": 15.0}, "PBEsol": {"100 T nm": 0.67, "1000 T nm": 16.0}, "LAK": {"100 T nm": 0.63, "1000 T nm": 15.0}, "HSE06": {"100 T nm": 0.64, "1000 T nm": 14.0}, "r²SCAN with spin–orbit coupling": {"100 T nm": 0.4, "1000 T nm": 9.4}}, "in_r²SCAN_at_100_T_nm": {"field along x": {"current along x": 0.48, "current along y": 0.72, "current along z": 1.6}, "field along y": {"current along x": 1.1, "current along y": 0.42, "current along z": 1.8}, "field along z": {"current along x": 1.4, "current along y": 1.0, "current along z": 1.1}}}, "Fermi_surface": {"r²SCAN": {"rho_lambda_1e-16_ohm_m2": {"along a": 12.7, "along b": 11.9, "along c": 26.6, "mean": 14.9}, "mean_speed_1e5_m_s": 4.32, "ballistic_conductance_1e15_S_m2": {"(001)": 0.321, "(100)": 0.554, "(010)": 0.574, "(110)": 0.561, "(101)": 0.479, "(011)": 0.469, "(111)": 0.504}}, "PBEsol": {"rho_lambda_1e-16_ohm_m2": {"along a": 12.5, "along b": 11.8, "along c": 25.7, "mean": 14.7}, "mean_speed_1e5_m_s": 3.93, "ballistic_conductance_1e15_S_m2": {"(001)": 0.329, "(100)": 0.559, "(010)": 0.574, "(110)": 0.568, "(101)": 0.487, "(011)": 0.475, "(111)": 0.512}}, "LAK": {"rho_lambda_1e-16_ohm_m2": {"along a": 12.9, "along b": 11.9, "along c": 27.9, "mean": 15.2}, "mean_speed_1e5_m_s": 4.51, "ballistic_conductance_1e15_S_m2": {"(001)": 0.308, "(100)": 0.546, "(010)": 0.574, "(110)": 0.551, "(101)": 0.471, "(011)": 0.462, "(111)": 0.494}}, "HSE06": {"rho_lambda_1e-16_ohm_m2": {"along a": 13.2, "along b": 12.5, "along c": 31.6, "mean": 16.0}, "mean_speed_1e5_m_s": 5.22, "ballistic_conductance_1e15_S_m2": {"(001)": 0.279, "(100)": 0.536, "(010)": 0.551, "(110)": 0.525, "(101)": 0.447, "(011)": 0.436, "(111)": 0.469}}, "r²SCAN with spin–orbit coupling": {"rho_lambda_1e-16_ohm_m2": {"along a": 14.7, "along b": 13.1, "along c": 29.7, "mean": 16.9}, "mean_speed_1e5_m_s": 3.82, "ballistic_conductance_1e15_S_m2": {"(001)": 0.282, "(100)": 0.472, "(010)": 0.516, "(110)": 0.495, "(101)": 0.421, "(011)": 0.416, "(111)": 0.447}}}, "at_0_K": {"Hall_coefficient_1e-10_m3_C": {"r²SCAN": {"equal_mean_free_paths": {"field along a": 2.24, "field along b": 6.31, "field along c": 1.52, "mean": 3.36}, "equal_relaxation_times": {"field along a": 7.68, "field along b": 6.49, "field along c": 3.56, "mean": 5.91}}}, "largest_change_of_a_component_with_finer_meshes_and_sheets_in_r²SCAN": {"equal_mean_free_paths": {"1e-10_m3_C": 0.011, "percent_of_the_largest_component": 0.2}, "equal_relaxation_times": {"1e-10_m3_C": 0.016, "percent_of_the_largest_component": 0.2}}}, "copper_calculated_likewise": {"Hall_coefficient_at_295_K_1e-10_m3_C": {"with_the_phonons'_scattering": {"r²SCAN": -0.399, "PBEsol": -0.389, "RPBE": -0.477}, "equal_mean_free_paths": {"r²SCAN": -0.357, "PBEsol": -0.358, "LAK": -0.35, "HSE06": -0.375}, "equal_relaxation_times": {"r²SCAN": -0.452, "PBEsol": -0.453, "LAK": -0.444, "HSE06": -0.472}}, "transverse_magnetoresistance_at_100_T_nm_percent": {"r²SCAN": 0.027, "PBEsol": 0.027, "LAK": 0.027, "HSE06": 0.028}}, "structure_in_r²SCAN": {"conventional_cell": {"lengths_A": [4.59, 5.5688, 4.8971], "angles_deg": [90.0, 90.0, 90.0]}, "primitive_vectors_A": [[4.59, 0.0, 0.0], [0.0, 5.5688, 0.0], [0.0, 0.0, 4.8971]], "fractional_sites": [["Nb", 0.0, 0.0, 0.1585], ["Nb", 0.5, 0.5, 0.8415], ["Pt", 0.0, 0.5, 0.1592], ["Pt", 0.5, 0.0, 0.8408], ["Pt", 0.0, 0.2501, 0.6652], ["Pt", 0.0, 0.7499, 0.6652], ["Pt", 0.5, 0.7501, 0.3348], ["Pt", 0.5, 0.2499, 0.3348]]}, "notes_on_the_results": {"doubts": ["In HSE06 the program warned of a possible lower state, with a gap or unpaired spins, though true metals can get that warning too. None was searched for.", "In r²SCAN its ρλ differs 2.2-fold between directions, so a polycrystal's Hall coefficient can lie far from this mean."]}, "run_times": ["r²SCAN relaxation of the crystal, with a search for lower electronic states, in our DFT code (8 atoms): 140 s on 32 vCPUs (AMD EPYC).", "r²SCAN Fermi sheets at 295 K, with their orbits in a magnetic field, in our DFT code (8 atoms): 235 s on 16 vCPUs (Intel Xeon).", "r²SCAN Fermi sheets at 0 K, with their orbits in a magnetic field, in our DFT code, 2 runs (8 atoms): 40 to 107 s each on 16 vCPUs (Intel Xeon).", "PBEsol Fermi sheets at 295 K, with their orbits in a magnetic field, in our DFT code (8 atoms): 265 s on 16 vCPUs (AMD EPYC 9755).", "LAK Fermi sheets at 295 K, with their orbits in a magnetic field, in our DFT code (8 atoms): 294 s on 16 vCPUs (Intel Xeon).", "HSE06 Fermi sheets at 295 K, with their orbits in a magnetic field, in our DFT code (8 atoms): 161 s on 16 vCPUs (Intel Xeon).", "r²SCAN with spin–orbit coupling Fermi sheets at 295 K, with their orbits in a magnetic field, in our DFT code (8 atoms): 211 s on 16 vCPUs (AMD EPYC).", "r²SCAN phonons and their Hall coefficient, in our DFT code (8 atoms): 4,721 s on 32 vCPUs (Intel Xeon)."]}